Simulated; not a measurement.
{"formula": "SrZr6O2F22", "space_group": "P6_3mc", "property": "point defect", "of": {"defect": "O on F's site", "site": ["F", "6c", 0.4918, 0.5082, 0.1143]}, "method": {"name": "r²SCAN supercell at one k-point, searched from several starting structures in PBEsol, corrected for its size, and set against HSE06's band edges", "program": "VASP 6.6.1, with our DFT code for the band edges and the permittivity, and pydefect 0.10.1 for the correction"}, "notes": ["Only the nearest neighbours are listed, so longer bonds may be left out.", "The remaining notes are on the crystal's structure and ground state.", "The gap of a halide in r²SCAN is typically 25 to 35% too narrow, by our tests."], "caution": "Some of these results are doubtful; see the notes after them.", "structure": {"cell": {"a": 7.51, "c": 15.03}, "sites": [["Sr", "2b", "1/3", "2/3", 0.0069], ["Zr", "6c", 0.1731, 0.8269, 0.3751], ["Zr", "6c", 0.1791, 0.8209, 0.652], ["O", "2b", "1/3", "2/3", 0.3535], ["O", "2b", "1/3", "2/3", 0.6772], ["F", "2a", 0, 0, 0.3074], ["F", "6c", 0.1135, 0.8865, 0.118], ["F", "6c", 0.1244, 0.8756, 0.9275], ["F", "6c", 0.1971, 0.8029, 0.5148], ["F", "6c", 0.4918, 0.5082, 0.1143], ["F", "6c", 0.493, 0.507, 0.9114], ["F", "12d", 0.0019, 0.331, 0.7635]], "relaxed_in": "r²SCAN", "starting_structure": "a guess, made by putting other elements into another crystal's structure, and relaxing or resizing it with learned potentials"}, "values": {"stable_charges": null, "transition_levels": null, "formation_energy_with_fermi_level_at_valence_band_top_eV": null, "formation_energy_with_fermi_level_in_mid_gap_eV": null}, "ground_state": {"method": "r²SCAN", "program": "our DFT code", "energy_above_hull_meV_per_atom": 0, "magnetic_order": "none"}, "notes_on_the_results": {"notes": ["The perfect crystal gains by a distortion that a defect or a carrier set off in another calculation, so it is probably unstable at 0 K, and these numbers are for the undistorted form.", "Charges from +1 to −1 were calculated, in a supercell of 186 atoms whose images lie 13.0 Å apart. There, at one mean-value k-point, away from Γ, VASP relaxed twelve defect structures with PBEsol, and then, with r²SCAN, the best at each charge that the defect held. A relaxation stops, often at its first step in the second functional, once it is predicted to gain under 4 meV more in the first or 8 meV in the second, and that gain is counted. One that runs out of steps may have up to 50 meV left. The size correction (after Kumagai and Oba) uses a static permittivity of 11 to 32 by axis. Of three sites it is on the one that is lowest at a charge of −1, by 0.05 and 0.50 eV in PBEsol. Its other charges were started only there, and on another site its levels may differ. Of the seven sites that F has, only three were calculated.", "The band edges are HSE06's, by our DFT code, 6.8 eV apart. Aligned by the mean electrostatic potential, HSE06's valence-band top lies 0.80 eV below r²SCAN's, and its conduction-band bottom 0.49 eV above r²SCAN's, whose gap is 5.48 eV with the supercell's settings. Unless it is said below, a deep level stays put while those edges move, so its depth changes by that edge's shift.", "The defect's levels aren't settled, since at a charge of +1 a run didn't finish or didn't settle.", "The study goes on without counting those runs of the defect, so none of the numbers below is settled. As the Fermi level rises through the gap, the defect's charge goes from +1 to 0, then −1. (+1/0) lies 0.40 eV above the valence-band top and 6.37 eV below the conduction-band bottom. (0/−1) lies 2.56 eV above the valence-band top and 4.22 eV below the conduction-band bottom. A missing state could only deepen the acceptor level.", "At a charge of −1, it has 2 Zr at 2.00 to 2.04 Å, 1 O at 2.45 Å, 1 Sr at 2.51 Å and 6 F at 2.54 to 2.66 Å, where F had 2 Zr at 2.23 Å, 1 O at 2.46 Å, 6 F at 2.55 to 2.58 Å and 1 Sr at 2.62 Å, and one F atom has moved 1.4 Å off its site. At a charge of 0, with one unpaired electron and 87% of the atoms' spin on one O, it has 2 Zr at 2.22 to 2.29 Å, 1 O at 2.48 Å, 6 F at 2.50 to 2.61 Å and 1 Sr at 2.63 Å, where F had 2 Zr at 2.23 Å, 1 O at 2.46 Å, 6 F at 2.55 to 2.58 Å and 1 Sr at 2.62 Å, and one F atom has moved 1.4 Å off its site. At a charge of +1, it has 5 F at 1.50 to 2.76 Å, 2 Zr at 2.33 to 2.39 Å, 1 O at 2.48 Å and 1 Sr at 2.72 Å, where F had 2 Zr at 2.23 Å, 1 O at 2.46 Å, 6 F at 2.55 to 2.58 Å and 1 Sr at 2.62 Å (of which 1 F is now 2.87 Å away), and lies 0.4 Å off the site, and one F atom has moved 1.3 Å off its site.", "Formation energy, not settled: 0.61 eV with the Fermi level in mid-gap (1.04 eV at the valence-band top and −2.78 eV at the conduction-band bottom), under the conditions of growth that favour the defect most, with chemical potentials, counted from the elements at 0 K, of −1.10 eV for O and −2.81 eV for F, in equilibrium with O₂ gas at 1000 K and 1 bar, solid SrZr₃O₄F₆ (structure by analogy) and solid ZrO₂ from the Materials Project. Under the conditions that favour it least, it costs 2.43 eV more. Where the energy is below zero, the defect would form until it had moved the Fermi level.", "At a charge of 0 the defect can capture an electron from the conduction-band bottom, which frees 4.22 eV. Its luminescence isn't settled, since its levels aren't, so these numbers are only for information. The atoms then move, by 4.0 amu^½ Å in mass-weighted distance, and give 2.05 eV to phonons, so the emission peaks at 2.17 eV. Of that relaxation, 0.47 eV is the correction for the cell's size, mostly for the ions' polarisation beyond it. The motion and its forces are only those within the cell. By the forces that set off that motion, the phonons' mean energy is 49 meV, and so the Huang–Rhys factor is 42. That makes the band 0.74 eV wide at half its height in the cold, and 0.87 eV at 300 K. The two states' parabolas cross 0.58 eV up, which is the classical barrier to capture without light. Any error in HSE06's gap passes into these energies.", "At a charge of +1 at least one starting structure didn't settle, or rearranged the whole cell, and is left out. (+1/0) lies inside r²SCAN's own valence band, and is in the gap only if it really stays put while that edge moves to HSE06's."], "on_the_method": {"known_error": "This sort of defect wasn't checked systematically, but donors' levels deeper than 0.1 eV were 0.4 eV from measured ones on average, and anion vacancies' 0.6 eV; formation energies were 0.5 eV off for Schottky and Frenkel pairs, nearly all in halides, and a like calculation of neutral oxygen vacancies was 0.8 eV off."}}, "run_times": {"this_property": ["Our DFT code, r²SCAN single point (62 atoms, 18 k-points): 38 s on 4 vCPUs (AMD EPYC).", "Our DFT code, HSE06 single point with band energies (62 atoms, 18 k-points, bands at 1 k-point): 3.6 min on 32 vCPUs (AMD EPYC).", "Our DFT code, r²SCAN single point with band energies (62 atoms, 32 k-points, bands at 4 k-points): 21 s on 16 vCPUs (AMD EPYC).", "Our DFT code, r²SCAN DFPT Γ-point phonons, permittivity and Born charges with their ground state (62 atoms, 18 k-points, further k-points of its own for the field's response): 4.3 min on 16 vCPUs (AMD EPYC).", "pydefect, finite-size charge corrections, 11 runs: 2 to 4 s each on 4 vCPUs, summing to 29 s.", "Its runs, timed or not, include those on the perfect crystal, and any on an element, but not those behind its hull of competing phases."]}}